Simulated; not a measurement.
{"formula": "Na3Si3N5", "space_group": "P-1", "property": "orbital make-up of the electronic states", "method": {"name": "r²SCAN, with Löwdin's projections of the states", "program": "our DFT code", "known_error": "In our tests on 61 crystals, our DFT code and VASP agreed within 0.05 eV on a centre and 1 point on a share nine times in ten, but another choice of orbitals often changes a share by 10 to 60% of itself, and typically moves a centre by 0.1 eV, or by 0.3 for an early metal's d and 0.7 for a metal's p."}, "notes": ["Our DFT code projects the states on free atoms' orbitals, made orthogonal by Löwdin's method, and our own script averages over energy, so counts and shares are approximate.", "A shell's centre is the mean energy of the middle 80% of its filled states, over all its element's atoms, and its marks are the means around their 10% and 90% points. Its count includes its share of the bonds, so a formally empty shell has one too.", "What a shell has below the lowest energy that is counted, as in the 2s bands of N, O and F, is left out, so its count can be short.", "Energies are from the valence-band top, and states are counted down to −12 eV. A shell may have gaps between its marks, so its centre is a mean and needn't be a level. Weight in a distant band can pull a mark far out, and the centre too.", "The shares of the highest filled and the lowest empty state are means over any states that are degenerate with them. Those within 0.3 eV can differ, since a flatter band nearby can outweigh that state.", "The remaining notes are on the crystal's structure and ground state.", "The gap in r²SCAN is typically 20 to 30% too narrow, by our tests."], "caution": "Some of these results are doubtful; see the notes after them.", "values": {"filled_shells": {"Si 3p": {"electrons_per_atom": 1.2, "centre_eV": -4.71, "lower_mark_eV": -7.2, "upper_mark_eV": -2.3}, "N 2p": {"electrons_per_atom": 4.6, "centre_eV": -3.04, "lower_mark_eV": -6.9, "upper_mark_eV": -0.6}}, "shares_within_0.3_eV_of_the_valence_band_top_percent": {"N 2p": 93, "Si 3p": 1, "the rest": 5}, "shares_within_0.3_eV_of_the_conduction_band_bottom_percent": {"N 2p": 4, "Si 3p": 2, "the rest": 94}, "shares_of_the_highest_filled_state_percent": {"N 2p": 95, "Si 3p": 1, "the rest": 4}, "shares_of_the_lowest_empty_state_percent": {"N 2p": 1, "Si 3p": 1, "the rest": 98}}, "structure": {"cell": {"a": 5.314, "b": 6.717, "c": 7.907, "alpha": 108.32, "beta": 97.86, "gamma": 97.75}, "sites": [["Na", "2i", 0.1482, 0.3345, 0.3953], ["Na", "2i", 0.1551, 0.1182, 0.7185], ["Na", "2i", 0.3346, 0.9299, 0.1194], ["Si", "2i", 0.1927, 0.4559, 0.084], ["Si", "2i", 0.3994, 0.6121, 0.7879], ["Si", "2i", 0.4187, 0.8185, 0.4784], ["N", "2i", 0.1377, 0.5509, 0.8976], ["N", "2i", 0.2771, 0.0156, 0.4251], ["N", "2i", 0.2947, 0.7038, 0.6225], ["N", "2i", 0.3334, 0.2374, 0.0445], ["N", "2i", 0.4309, 0.6104, 0.2747]], "relaxed_in": "r²SCAN", "starting_structure": "a calculated one from the Materials Project"}, "ground_state": {"method": "r²SCAN", "program": "our DFT code", "energy_above_hull_meV_per_atom": 55, "magnetic_order": "none"}, "notes_on_the_results": {"notes": ["The rest of the states lies in shells that aren't named, such as most elements' outer s, or in no orbital, as between the atoms. At the conduction-band bottom it is so large that the named shells are a poor description. Most metals' empty p shells aren't projected on, so their neighbours' counts and shares take in part of that weight."]}, "run_times": {"this_property": ["Our DFT code, r²SCAN single point with density of states (22 atoms, 80 k-points, 792-point k-mesh for the density of states): 59 s on 16 vCPUs (Intel Xeon)."]}}